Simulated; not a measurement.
{"formula": "BiSe2", "space_group": "C2/m", "property": "band gap under pressure", "method": {"name": "r²SCAN+rVV10, from cells of slightly less and more volume with the shape and atoms relaxed, at 0 K", "program": "dft", "known_error": "In our tests of r²SCAN on nine mostly stiff crystals without moments, the gap's dE/d ln V was on average 1.0 eV from the measured one and its dE/dP 7 meV per GPa, though a soft crystal's error per GPa can be many times that."}, "notes": ["Its molecules, chains or layers are only weakly bound to one another, so the modulus, and any slope per GPa, is rough.", "The remaining notes are on the crystal's structure and ground state.", "The ground state's two gaps alone don't show whether spin–orbit coupling has inverted the bands.", "Without spin–orbit coupling, the gap in r²SCAN+rVV10 of a compound of Pb, Bi or Po can be far wider than the real one, as it is in PbTe and Bi₂Te₃.", "With spin–orbit coupling a gap in r²SCAN+rVV10 is usually too narrow, unless the bands are inverted, so it needn't be nearer the real one than the gap without."], "caution": "Some of these results are doubtful; see the notes after them.", "structure": {"cell": {"a": 16.75, "b": 4.163, "c": 12.068, "beta": 127.48}, "sites": [["Bi", "4i", 0.1102, 0, 0.3941], ["Bi", "4i", 0.1988, 0, 0.0945], ["Se", "4i", 0.1551, 0, 0.8367], ["Se", "4i", 0.2895, 0, 0.6558], ["Se", "4i", 0.4152, 0, 0.4567], ["Se", "4i", 0.4635, 0, 0.0591]], "relaxed_in": "r²SCAN+rVV10", "starting_structure": "a calculated one from the Materials Project"}, "values": {"gap_slope_with_pressure_meV_per_GPa": -59.6, "gap_slope_with_log_volume_eV": 1.63, "least_direct_gap_slope_with_log_volume_eV": 1.1, "hydrostatic_bulk_modulus_GPa": 27.3}, "ground_state": {"method": "r²SCAN+rVV10", "program": "dft", "energy_above_hull_meV_per_atom": 15, "band_gap_eV": 0.94, "band_gap_with_spin_orbit_eV": 0.48, "magnetic_order": "none"}, "notes_on_the_results": {"notes": ["With 2% less and more volume (steps of 0.02 in ln V), and the shape and atoms relaxed, the pressure changes by +0.59 and −0.50 GPa, which is a bulk modulus of 27.3 GPa. Each 1% of volume changes a by 0.10%, b by 0.22% and c by 0.54%, and the angles too.", "The r²SCAN+rVV10 gap changes by −31 meV when squeezed and by +34 meV when stretched, so dE/d ln V is 1.63 eV and dE/dP is −59.6 meV per GPa.", "The least direct gap changes by −18 meV when squeezed and by +26 meV when stretched, so its dE/d ln V is 1.10 eV and its dE/dP is −40.3 meV per GPa.", "Spin–orbit coupling may invert the bands, and these values, which leave it out, could then be far off."]}, "run_times": {"this_property": ["r²SCAN+rVV10 relaxation in a fixed cell, 9 runs (12 atoms, 120 k-points): from 33 s (4 steps) to 98 s (5 steps) on 16 vCPUs, summing to 8.0 min.", "r²SCAN+rVV10 single point with band energies, 3 runs (12 atoms, 36 k-points, bands at 64 k-points): 7 to 19 s each on 16 vCPUs, summing to 42 s.", "Together these used 2.3 vCPU-hours."]}}